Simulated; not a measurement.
{"material": "amorphous B₀.₈Si₀.₂O₁.₆ on SiGe", "family": "amorphous insulators on silicon, germanium and other cubic channels", "design": {"channel": "SiGe", "host": "B", "guest": "Si", "share": 0.2, "nitrogen": 0}, "what": "one periodic stack of amorphous B₀.₈Si₀.₂O₁.₆ and SiGe(001), with two interfaces", "formula": "B44Ge44O104Si55", "method": "A stack is periodic, with two abrupt interfaces on SiGe(001), and has no native oxide, interlayer, hydrogen or fixed charge. The insulator has just enough extra anions to take the electrons of the faces' cut bonds. The channel is an unstrained, ordered cell of eight atoms, and not a random alloy. The insulator was melted and quenched between the faces by the learned potential PET-MAD, with every mass set to 25 u, under restraints that keep the channel whole, its back bonds free of anions, the anions apart and the film unpolarised. Then r²SCAN relaxed it for up to about eight steps at one k-point, with the channel's inner planes held, and lined up the two sides by the potentials at their atoms. The insulator's edges are medians over 6 cells of the glass alone, which PET-MAD quenched and r²SCAN relaxed. They are from PBE0 with 1/ε∞ of exact exchange, in one snapshot of PET-MAD's zero-point and 300 K vibrations. The channel's edges are HSE06's at r²SCAN's lattice, with the valence edge raised as spin–orbit coupling raises r²SCAN's. The code is our DFT code, but for the channel's lattice and spin–orbit shift and the glass's ε∞, which are VASP's.", "check_against_measurements": {"summary": "This method failed its check, against internal photoemission from one group on 12 channels and photoemission from seven groups on silicon. Between channels, a change in the insulator's conduction edge over the channel's valence edge was 0.68 eV off (root mean square), where 0.5 was allowed and predicting no change gives 0.70. A change of insulator was 0.69 eV off for electrons, against 0.64, and 0.87 for holes, against 0.92. Without silica, both were about twice as far off as predicting no change. Against internal photoemission, the conduction edges of insulators other than silica lay 0.5 eV too low on silicon, on average, and 0.5 eV too high on germanium. Barriers for holes were 0.7 eV too high on average, and Al₂O₃'s and HfO₂'s on silicon 0.9 to 2.3 eV too high. Nine of the alloy channels weren't compared, SiGe among them. The channel's gap, which the barrier for electrons subtracts, is unchecked, as are the density, the permittivity and the bonds.", "properties": {}}, "caveats": ["The potential feels no long-range field, and it sets where the ions near the interface end up, and so the interface's dipole. Melting eight pairs again in r²SCAN moved their mean barriers by up to 0.7 eV, and the standard errors leave that out.", "A stack has a gap if r²SCAN gives it over 0.3 eV at its one k-point. The others are averaged in, and the mean is unsound if they are the majority.", "By our own rule, a cell is partly crystallised if its cations' strongest Bragg peak is over half a perfect crystal's. Glassy ones have 0.15 to 0.4 of it, and some lie between.", "The hybrid's gaps of these glasses can miss those of real films by about 2 eV either way. Silica's is 9.9 eV against a measured 8.9 (Afanas'ev and Stesmans, 2000)."], "this_stack": {"electron_barrier_ev": 3.526, "hole_barrier_ev": 5.978, "r2scan_gap_at_one_k_point_ev": 0.269}, "mean_of_all_stacks": {"electron_barrier_ev": 3.948, "hole_barrier_ev": 5.555, "percent_with_a_gap": 70.0}, "partly_crystallised": false, "strongest_bragg_peak_of_the_cations": 0.152, "mean_atom_of_the_channel_faces": {"bonds_to_insulator_anions": 2.062, "bonds_to_insulator_cations": 0.0, "bonds_along_the_face": 0.0, "share_with_under_four_bonds": 0.062}, "largest_force_left_ev_angstrom": 0.976, "quench_ps": 13.8, "structure_from_learned_potential": {"lattice_angstrom": [[11.106, 0.0, 0.0], [0.0, 11.106, 0.0], [0.0, 0.0, 34.436]], "sites_fractional": [["Si", 0.9734, 0.9769, 0.3984], ["Ge", 0.2047, 0.215, 0.4067], ["Si", 0.975, 0.4755, 0.4002], ["Ge", 0.2677, 0.765, 0.3962], ["Si", 0.4809, 0.9707, 0.4005], ["Ge", 0.7577, 0.2766, 0.4034], ["Si", 0.5111, 0.5146, 0.421], ["Ge", 0.7683, 0.7618, 0.3926], ["Si", 0.1213, 0.3698, 0.3637], ["Ge", 0.3788, 0.1334, 0.3674], ["Si", 0.1197, 0.8781, 0.3605], ["Ge", 0.39, 0.611, 0.3634], ["Si", 0.6085, 0.3869, 0.3652], ["Ge", 0.8752, 0.1314, 0.3634], ["Si", 0.6157, 0.8722, 0.3585], ["Ge", 0.8828, 0.6147, 0.3575], ["Si", 0.0023, 0.2498, 0.3224], ["Ge", 0.2516, 0.0073, 0.3237], ["Si", 0.0047, 0.7487, 0.321], ["Ge", 0.2464, 0.4987, 0.3238], ["Si", 0.5038, 0.2515, 0.324], ["Ge", 0.7462, 0.0041, 0.3227], ["Si", 0.499, 0.7432, 0.321], ["Ge", 0.7402, 0.496, 0.3221], ["Si", 0.1223, 0.125, 0.2822], ["Ge", 0.3778, 0.375, 0.2822], ["Si", 0.1223, 0.625, 0.2822], ["Ge", 0.3778, 0.875, 0.2822], ["Si", 0.6223, 0.125, 0.2822], ["Ge", 0.8778, 0.375, 0.2822], ["Si", 0.6223, 0.625, 0.2822], ["Ge", 0.8778, 0.875, 0.2822], ["Si", 0.0027, 0.0, 0.2419], ["Ge", 0.2472, 0.25, 0.2419], ["Si", 0.0027, 0.5, 0.2419], ["Ge", 0.2472, 0.75, 0.2419], ["Si", 0.5027, 0.0, 0.2419], ["Ge", 0.7472, 0.25, 0.2419], ["Si", 0.5027, 0.5, 0.2419], ["Ge", 0.7472, 0.75, 0.2419], ["Si", 0.1223, 0.375, 0.2016], ["Ge", 0.3778, 0.125, 0.2016], ["Si", 0.1223, 0.875, 0.2016], ["Ge", 0.3778, 0.625, 0.2016], ["Si", 0.6223, 0.375, 0.2016], ["Ge", 0.8778, 0.125, 0.2016], ["Si", 0.6223, 0.875, 0.2016], ["Ge", 0.8778, 0.625, 0.2016], ["Si", 0.0027, 0.25, 0.1613], ["Ge", 0.2472, 0.0, 0.1613], ["Si", 0.0027, 0.75, 0.1613], ["Ge", 0.2472, 0.5, 0.1613], ["Si", 0.5027, 0.25, 0.1613], ["Ge", 0.7472, 0.0, 0.1613], ["Si", 0.5027, 0.75, 0.1613], ["Ge", 0.7472, 0.5, 0.1613], ["Si", 0.1223, 0.125, 0.1209], ["Ge", 0.3778, 0.375, 0.1209], ["Si", 0.1223, 0.625, 0.1209], ["Ge", 0.3778, 0.875, 0.1209], ["Si", 0.6223, 0.125, 0.1209], ["Ge", 0.8778, 0.375, 0.1209], ["Si", 0.6223, 0.625, 0.1209], ["Ge", 0.8778, 0.875, 0.1209], ["Si", 0.0044, 0.9978, 0.0808], ["Ge", 0.2532, 0.2447, 0.0795], ["Si", 0.0058, 0.497, 0.0802], ["Ge", 0.2453, 0.7556, 0.0788], ["Si", 0.503, 0.9973, 0.0799], ["Ge", 0.7493, 0.2502, 0.081], ["Si", 0.5005, 0.5018, 0.0819], ["Ge", 0.7551, 0.7501, 0.0794], ["Si", 0.1281, 0.3725, 0.04], ["Ge", 0.3786, 0.1146, 0.0374], ["Si", 0.0989, 0.8606, 0.0389], ["Ge", 0.3932, 0.6371, 0.0407], ["Si", 0.6112, 0.3678, 0.0434], ["Ge", 0.8879, 0.1327, 0.0412], ["Si", 0.6307, 0.8781, 0.0399], ["Ge", 0.8923, 0.627, 0.0383], ["Si", 0.0306, 0.2291, 0.9992], ["Ge", 0.2148, 0.0039, 0.0016], ["Si", 0.0239, 0.6457, 0.9821], ["Ge", 0.2556, 0.5131, 0.0049], ["Si", 0.523, 0.226, 0.9996], ["Ge", 0.7382, 0.0302, 0.0023], ["Si", 0.5435, 0.7322, 0.9992], ["Ge", 0.7282, 0.5099, 0.0084], ["O", 0.3104, 0.3263, 0.7926], ["O", 0.2775, 0.6415, 0.6024], ["O", 0.3669, 0.7279, 0.5085], ["B", 0.6714, 0.213, 0.4858], ["O", 0.5556, 0.9953, 0.4398], ["O", 0.2692, 0.9426, 0.9572], ["O", 0.6801, 0.6315, 0.4981], ["B", 0.0242, 0.9581, 0.475], ["O", 0.9127, 0.5454, 0.6574], ["Si", 0.9275, 0.5345, 0.876], ["O", 0.0457, 0.4325, 0.4884], ["O", 0.7071, 0.2156, 0.4477], ["O", 0.0122, 0.8071, 0.795], ["Si", 0.1448, 0.6687, 0.6191], ["B", 0.8276, 0.957, 0.9231], ["B", 0.6741, 0.9482, 0.8805], ["O", 0.9558, 0.0014, 0.7076], ["O", 0.6312, 0.9574, 0.7628], ["B", 0.1543, 0.8825, 0.8593], ["O", 0.6475, 0.8718, 0.4994], ["O", 0.4483, 0.0047, 0.7925], ["B", 0.6879, 0.7593, 0.6925], ["O", 0.4847, 0.8057, 0.766], ["B", 0.0486, 0.9444, 0.726], ["Si", 0.7177, 0.7605, 0.5181], ["Si", 0.355, 0.8603, 0.528], ["O", 0.9647, 0.2831, 0.9606], ["Si", 0.9026, 0.4092, 0.9483], ["B", 0.4796, 0.767, 0.6625], ["O", 0.1018, 0.2043, 0.6045], ["O", 0.0132, 0.836, 0.4745], ["O", 0.6341, 0.6248, 0.9864], ["O", 0.5487, 0.7268, 0.8852], ["O", 0.7465, 0.7201, 0.4418], ["B", 0.4914, 0.0624, 0.8815], ["O", 0.3911, 0.4896, 0.5719], ["O", 0.4973, 0.2156, 0.7921], ["Si", 0.4137, 0.3524, 0.5579], ["Si", 0.1895, 0.2233, 0.5677], ["B", 0.133, 0.9076, 0.6064], ["O", 0.3072, 0.4501, 0.9603], ["O", 0.3115, 0.212, 0.8502], ["B", 0.4308, 0.3156, 0.7828], ["B", 0.8924, 0.7964, 0.7879], ["O", 0.7338, 0.8012, 0.7263], ["O", 0.8502, 0.527, 0.8364], ["O", 0.5393, 0.0954, 0.8473], ["O", 0.2129, 0.0978, 0.5455], ["B", 0.6905, 0.6248, 0.4585], ["B", 0.6065, 0.6991, 0.5883], ["O", 0.3196, 0.2688, 0.5815], ["O", 0.6931, 0.8571, 0.8556], ["O", 0.8164, 0.9667, 0.9616], ["B", 0.0667, 0.7539, 0.6889], ["O", 0.8112, 0.9977, 0.6581], ["B", 0.1596, 0.0073, 0.5261], ["O", 0.8925, 0.663, 0.8965], ["O", 0.2811, 0.5171, 0.4793], ["O", 0.6795, 0.7459, 0.5637], ["B", 0.2537, 0.9071, 0.9204], ["O", 0.5486, 0.3071, 0.5647], ["O", 0.1329, 0.3217, 0.5383], ["B", 0.4035, 0.7215, 0.779], ["B", 0.929, 0.7593, 0.9181], ["O", 0.3222, 0.3125, 0.9105], ["O", 0.0815, 0.9832, 0.7622], ["O", 0.4327, 0.96, 0.5045], ["B", 0.6613, 0.3144, 0.5498], ["O", 0.8392, 0.6859, 0.7915], ["B", 0.3575, 0.8759, 0.6086], ["B", 0.0454, 0.1111, 0.6217], ["B", 0.2448, 0.6955, 0.831], ["O", 0.8946, 0.871, 0.9051], ["O", 0.244, 0.2887, 0.4515], ["O", 0.057, 0.5596, 0.6059], ["O", 0.679, 0.6515, 0.8371], ["O", 0.1623, 0.9355, 0.8956], ["O", 0.2143, 0.8974, 0.524], ["O", 0.827, 0.8958, 0.778], ["O", 0.9466, 0.7295, 0.692], ["O", 0.0534, 0.0247, 0.507], ["O", 0.4052, 0.1146, 0.9023], ["B", 0.1625, 0.4951, 0.8473], ["O", 0.2497, 0.9374, 0.6123], ["B", 0.2635, 0.3057, 0.8283], ["O", 0.9224, 0.3711, 0.5393], ["O", 0.6509, 0.53, 0.4359], ["O", 0.0688, 0.5395, 0.8679], ["O", 0.9189, 0.4002, 0.6085], ["O", 0.125, 0.955, 0.8286], ["O", 0.5091, 0.8011, 0.9583], ["B", 0.0738, 0.9158, 0.7949], ["O", 0.4576, 0.2935, 0.9634], ["O", 0.5502, 0.9555, 0.8977], ["O", 0.8594, 0.7864, 0.5188], ["B", 0.4274, 0.5031, 0.7459], ["O", 0.8922, 0.4187, 0.9018], ["O", 0.7178, 0.026, 0.5915], ["O", 0.4089, 0.6087, 0.7648], ["O", 0.2449, 0.572, 0.8311], ["O", 0.6215, 0.1099, 0.501], ["O", 0.9777, 0.1329, 0.6539], ["O", 0.4553, 0.6323, 0.4449], ["O", 0.0949, 0.7924, 0.5995], ["Si", 0.5649, 0.9844, 0.4869], ["O", 0.3696, 0.8829, 0.4098], ["B", 0.7907, 0.6232, 0.8212], ["O", 0.8667, 0.8816, 0.4039], ["O", 0.7526, 0.0225, 0.8974], ["Si", 0.4829, 0.8216, 0.9136], ["B", 0.9631, 0.5024, 0.6242], ["B", 0.9572, 0.7531, 0.4973], ["B", 0.034, 0.377, 0.5237], ["B", 0.3629, 0.3514, 0.9463], ["O", 0.3214, 0.7564, 0.8066], ["O", 0.7506, 0.6696, 0.6735], ["B", 0.727, 0.884, 0.7548], ["O", 0.2319, 0.7192, 0.4442], ["O", 0.4236, 0.6716, 0.6799], ["O", 0.021, 0.5617, 0.4353], ["O", 0.5883, 0.8071, 0.6762], ["O", 0.4842, 0.4084, 0.7646], ["B", 0.5184, 0.9214, 0.7736], ["O", 0.0459, 0.9947, 0.6076], ["B", 0.3555, 0.5444, 0.6058], ["O", 0.377, 0.4954, 0.6415], ["O", 0.6271, 0.1347, 0.9832], ["O", 0.4036, 0.8538, 0.5722], ["O", 0.7488, 0.3373, 0.5762], ["B", 0.4902, 0.108, 0.8096], ["O", 0.1102, 0.8514, 0.7089], ["O", 0.9916, 0.5162, 0.9625], ["O", 0.1735, 0.7613, 0.8554], ["O", 0.8763, 0.38, 0.4158], ["O", 0.5398, 0.6536, 0.6124], ["B", 0.7632, 0.0144, 0.6235], ["O", 0.1671, 0.6403, 0.9887], ["O", 0.7707, 0.4248, 0.9667], ["B", 0.8663, 0.3688, 0.5744], ["O", 0.1436, 0.6895, 0.6658], ["B", 0.3974, 0.5528, 0.6762], ["O", 0.3459, 0.8394, 0.9031], ["B", 0.3432, 0.2156, 0.8881], ["B", 0.9177, 0.044, 0.6733], ["Si", 0.3353, 0.3828, 0.4713], ["O", 0.1267, 0.1297, 0.9839], ["B", 0.6402, 0.7431, 0.8588], ["O", 0.4443, 0.3974, 0.4389], ["B", 0.8713, 0.6472, 0.6746], ["O", 0.3895, 0.3355, 0.5116], ["O", 0.9936, 0.752, 0.9514], ["Si", 0.3322, 0.651, 0.4704], ["O", 0.3944, 0.4819, 0.7086], ["O", 0.4176, 0.8499, 0.641], ["B", 0.0218, 0.544, 0.4749], ["O", 0.0171, 0.0216, 0.4411], ["O", 0.6867, 0.3074, 0.5104], ["O", 0.1729, 0.3733, 0.8431], ["O", 0.9953, 0.6366, 0.4993]]}, "structure_after_r2scan": {"lattice_angstrom": [[11.106, 0.0, 0.0], [0.0, 11.106, 0.0], [0.0, 0.0, 34.436]], "sites_fractional": [["Si", 0.9751, 0.9846, 0.4004], ["Ge", 0.1972, 0.2122, 0.4114], ["Si", 0.9788, 0.4794, 0.4015], ["Ge", 0.2668, 0.7767, 0.3991], ["Si", 0.4801, 0.9812, 0.4], ["Ge", 0.7592, 0.2852, 0.4055], ["Si", 0.495, 0.5424, 0.4228], ["Ge", 0.7737, 0.7679, 0.3937], ["Si", 0.1253, 0.3689, 0.3661], ["Ge", 0.375, 0.1435, 0.3687], ["Si", 0.1205, 0.8845, 0.3609], ["Ge", 0.3869, 0.617, 0.3642], ["Si", 0.6151, 0.383, 0.3622], ["Ge", 0.8745, 0.1369, 0.3636], ["Si", 0.6174, 0.8753, 0.3605], ["Ge", 0.886, 0.6196, 0.3588], ["Si", 0.0044, 0.2546, 0.3232], ["Ge", 0.2548, 0.0108, 0.3243], ["Si", 0.0071, 0.7519, 0.3215], ["Ge", 0.2454, 0.4971, 0.3247], ["Si", 0.5018, 0.2495, 0.3239], ["Ge", 0.7472, 0.0051, 0.3232], ["Si", 0.5024, 0.7461, 0.3221], ["Ge", 0.7443, 0.5001, 0.3223], ["Si", 0.1223, 0.125, 0.2822], ["Ge", 0.3778, 0.375, 0.2822], ["Si", 0.1223, 0.625, 0.2822], ["Ge", 0.3778, 0.875, 0.2822], ["Si", 0.6223, 0.125, 0.2822], ["Ge", 0.8778, 0.375, 0.2822], ["Si", 0.6223, 0.625, 0.2822], ["Ge", 0.8778, 0.875, 0.2822], ["Si", 0.0027, 0.0, 0.2419], ["Ge", 0.2472, 0.25, 0.2419], ["Si", 0.0027, 0.5, 0.2419], ["Ge", 0.2472, 0.75, 0.2419], ["Si", 0.5027, 0.0, 0.2419], ["Ge", 0.7472, 0.25, 0.2419], ["Si", 0.5027, 0.5, 0.2419], ["Ge", 0.7472, 0.75, 0.2419], ["Si", 0.1223, 0.375, 0.2016], ["Ge", 0.3778, 0.125, 0.2016], ["Si", 0.1223, 0.875, 0.2016], ["Ge", 0.3778, 0.625, 0.2016], ["Si", 0.6223, 0.375, 0.2016], ["Ge", 0.8778, 0.125, 0.2016], ["Si", 0.6223, 0.875, 0.2016], ["Ge", 0.8778, 0.625, 0.2016], ["Si", 0.0027, 0.25, 0.1613], ["Ge", 0.2472, 0.0, 0.1613], ["Si", 0.0027, 0.75, 0.1613], ["Ge", 0.2472, 0.5, 0.1613], ["Si", 0.5027, 0.25, 0.1613], ["Ge", 0.7472, 0.0, 0.1613], ["Si", 0.5027, 0.75, 0.1613], ["Ge", 0.7472, 0.5, 0.1613], ["Si", 0.1223, 0.125, 0.1209], ["Ge", 0.3778, 0.375, 0.1209], ["Si", 0.1223, 0.625, 0.1209], ["Ge", 0.3778, 0.875, 0.1209], ["Si", 0.6223, 0.125, 0.1209], ["Ge", 0.8778, 0.375, 0.1209], ["Si", 0.6223, 0.625, 0.1209], ["Ge", 0.8778, 0.875, 0.1209], ["Si", 0.0025, 0.9992, 0.0819], ["Ge", 0.2508, 0.2463, 0.08], ["Si", 0.0021, 0.4992, 0.0808], ["Ge", 0.2413, 0.7583, 0.0796], ["Si", 0.4996, 0.9991, 0.0804], ["Ge", 0.7451, 0.2533, 0.0817], ["Si", 0.4989, 0.5022, 0.0819], ["Ge", 0.7534, 0.7508, 0.079], ["Si", 0.121, 0.3717, 0.0411], ["Ge", 0.372, 0.1133, 0.0376], ["Si", 0.0883, 0.8567, 0.0397], ["Ge", 0.3851, 0.6354, 0.0414], ["Si", 0.6071, 0.3675, 0.0426], ["Ge", 0.881, 0.1316, 0.0432], ["Si", 0.6226, 0.8759, 0.0401], ["Ge", 0.8869, 0.6247, 0.0377], ["Si", 0.0193, 0.2297, 0.0012], ["Ge", 0.2022, 0.0047, 0.0054], ["Si", 0.0161, 0.6383, 0.9823], ["Ge", 0.2476, 0.5101, 0.0064], ["Si", 0.5171, 0.2234, 0.0007], ["Ge", 0.7333, 0.0273, 0.0048], ["Si", 0.5331, 0.729, 0.0001], ["Ge", 0.7233, 0.5079, 0.0074], ["O", 0.2877, 0.3418, 0.7968], ["O", 0.2614, 0.6452, 0.6044], ["O", 0.355, 0.7412, 0.5134], ["B", 0.6699, 0.2221, 0.4878], ["O", 0.5482, 0.0153, 0.4403], ["O", 0.2472, 0.9446, 0.9592], ["O", 0.6674, 0.6369, 0.4954], ["B", 0.0133, 0.9672, 0.4787], ["O", 0.8825, 0.5657, 0.6578], ["Si", 0.8911, 0.5262, 0.8728], ["O", 0.038, 0.4401, 0.4925], ["O", 0.7066, 0.2279, 0.4502], ["O", 0.9787, 0.805, 0.7969], ["Si", 0.1303, 0.6768, 0.6207], ["B", 0.8082, 0.9439, 0.927], ["B", 0.641, 0.9269, 0.8869], ["O", 0.9336, 0.0091, 0.7092], ["O", 0.5983, 0.9581, 0.7702], ["B", 0.1182, 0.8838, 0.8629], ["O", 0.6469, 0.8797, 0.4951], ["O", 0.4067, 0.0192, 0.7877], ["B", 0.6729, 0.7893, 0.6973], ["O", 0.4456, 0.8125, 0.7672], ["B", 0.0244, 0.9517, 0.7285], ["Si", 0.7022, 0.7643, 0.5166], ["Si", 0.3489, 0.877, 0.5302], ["O", 0.9495, 0.2785, 0.9626], ["Si", 0.897, 0.4059, 0.9474], ["B", 0.49, 0.789, 0.6576], ["O", 0.1011, 0.2065, 0.6092], ["O", 0.9962, 0.8467, 0.4804], ["O", 0.6292, 0.6271, 0.9873], ["O", 0.4975, 0.7129, 0.8837], ["O", 0.765, 0.7211, 0.4434], ["B", 0.4565, 0.0491, 0.88], ["O", 0.3859, 0.506, 0.572], ["O", 0.4693, 0.2254, 0.796], ["Si", 0.4082, 0.3677, 0.5588], ["Si", 0.1826, 0.2368, 0.5713], ["B", 0.1162, 0.9147, 0.6065], ["O", 0.3053, 0.4438, 0.9629], ["O", 0.2823, 0.214, 0.8517], ["B", 0.4061, 0.3263, 0.7855], ["B", 0.858, 0.7862, 0.7961], ["O", 0.7192, 0.8156, 0.7332], ["O", 0.7716, 0.5195, 0.8458], ["O", 0.5023, 0.0794, 0.8456], ["O", 0.2054, 0.116, 0.5468], ["B", 0.6901, 0.634, 0.4563], ["B", 0.6042, 0.7804, 0.593], ["O", 0.3131, 0.2867, 0.5835], ["O", 0.6649, 0.8311, 0.8648], ["O", 0.8197, 0.9665, 0.9648], ["B", 0.0531, 0.7715, 0.6887], ["O", 0.7873, 0.0104, 0.6601], ["B", 0.1518, 0.0251, 0.5275], ["O", 0.8803, 0.6508, 0.8973], ["O", 0.2745, 0.5318, 0.482], ["O", 0.6367, 0.7483, 0.5583], ["B", 0.223, 0.905, 0.9237], ["O", 0.543, 0.3236, 0.5679], ["O", 0.1169, 0.3379, 0.5457], ["B", 0.3658, 0.7274, 0.78], ["B", 0.9133, 0.7485, 0.9187], ["O", 0.3055, 0.3053, 0.9131], ["O", 0.0469, 0.9844, 0.7661], ["O", 0.4342, 0.9697, 0.5067], ["B", 0.6553, 0.3159, 0.5525], ["O", 0.8167, 0.6703, 0.8], ["B", 0.3436, 0.895, 0.6117], ["B", 0.034, 0.1155, 0.6232], ["B", 0.2081, 0.7002, 0.8322], ["O", 0.8701, 0.8583, 0.9068], ["O", 0.2424, 0.3019, 0.4539], ["O", 0.0413, 0.5656, 0.6107], ["O", 0.6193, 0.6552, 0.8299], ["O", 0.1315, 0.9361, 0.899], ["O", 0.2099, 0.9172, 0.5247], ["O", 0.7816, 0.8829, 0.7931], ["O", 0.9314, 0.7535, 0.6889], ["O", 0.042, 0.0371, 0.5105], ["O", 0.3729, 0.1033, 0.9015], ["B", 0.1221, 0.4977, 0.8418], ["O", 0.2307, 0.9483, 0.6135], ["B", 0.2384, 0.3126, 0.8316], ["O", 0.9102, 0.396, 0.5447], ["O", 0.6401, 0.5534, 0.4304], ["O", 0.0077, 0.5365, 0.8458], ["O", 0.8973, 0.4085, 0.6142], ["O", 0.0826, 0.9552, 0.8327], ["O", 0.4894, 0.7901, 0.9583], ["B", 0.0367, 0.9153, 0.7982], ["O", 0.4514, 0.2826, 0.9628], ["O", 0.5123, 0.9423, 0.8974], ["O", 0.844, 0.781, 0.5238], ["B", 0.409, 0.5147, 0.7466], ["O", 0.8954, 0.4093, 0.9004], ["O", 0.6694, 0.932, 0.6026], ["O", 0.375, 0.6124, 0.7679], ["O", 0.2114, 0.5771, 0.8327], ["O", 0.6239, 0.1163, 0.503], ["O", 0.9625, 0.1362, 0.6549], ["O", 0.4483, 0.6548, 0.45], ["O", 0.0806, 0.7984, 0.5999], ["Si", 0.5629, 0.9952, 0.4864], ["O", 0.3722, 0.8908, 0.4117], ["B", 0.7367, 0.6156, 0.824], ["O", 0.8685, 0.8896, 0.4053], ["O", 0.715, 0.0005, 0.9056], ["Si", 0.4455, 0.8085, 0.915], ["B", 0.9424, 0.5142, 0.6276], ["B", 0.9428, 0.7575, 0.5009], ["B", 0.0213, 0.3928, 0.5286], ["B", 0.3546, 0.3433, 0.948], ["O", 0.2814, 0.7629, 0.8072], ["O", 0.7315, 0.6976, 0.6775], ["B", 0.6957, 0.8852, 0.7646], ["O", 0.2258, 0.7373, 0.4474], ["O", 0.4398, 0.6924, 0.6802], ["O", 0.0232, 0.5641, 0.4375], ["O", 0.5807, 0.8493, 0.6813], ["O", 0.4588, 0.415, 0.765], ["B", 0.4797, 0.928, 0.7744], ["O", 0.0275, 0.0006, 0.6079], ["B", 0.3491, 0.5571, 0.606], ["O", 0.3935, 0.5196, 0.6406], ["O", 0.624, 0.1336, 0.9854], ["O", 0.3924, 0.8738, 0.5753], ["O", 0.7466, 0.314, 0.5793], ["B", 0.4553, 0.112, 0.8089], ["O", 0.0937, 0.8648, 0.7112], ["O", 0.9898, 0.5077, 0.9624], ["O", 0.1388, 0.7626, 0.8581], ["O", 0.8742, 0.3904, 0.4181], ["O", 0.5503, 0.7335, 0.6221], ["B", 0.7254, 0.9717, 0.6313], ["O", 0.1601, 0.6365, 0.9887], ["O", 0.7634, 0.433, 0.9631], ["B", 0.8548, 0.3716, 0.5791], ["O", 0.1322, 0.7055, 0.6672], ["B", 0.4086, 0.5774, 0.6758], ["O", 0.3078, 0.8273, 0.907], ["B", 0.3172, 0.2101, 0.8894], ["B", 0.899, 0.0517, 0.6745], ["Si", 0.3308, 0.3985, 0.4724], ["O", 0.1187, 0.1331, 0.9872], ["B", 0.5921, 0.7308, 0.859], ["O", 0.4404, 0.4196, 0.4408], ["B", 0.8504, 0.671, 0.6748], ["O", 0.3866, 0.3504, 0.5129], ["O", 0.9818, 0.743, 0.9512], ["Si", 0.323, 0.6673, 0.4743], ["O", 0.3946, 0.5037, 0.7077], ["O", 0.4007, 0.8735, 0.6449], ["B", 0.0168, 0.5501, 0.477], ["O", 0.0112, 0.0267, 0.4441], ["O", 0.6787, 0.316, 0.5132], ["O", 0.1465, 0.3779, 0.8465], ["O", 0.9871, 0.6433, 0.5009]]}, "definitions": "The barrier for holes is the channel's valence edge less the insulator's, and that for electrons is the insulator's conduction edge less the channel's. By our own rule, the glass's valence edge passes over one filled level for every 20 anions, which in oxides usually puts it 0.2 to 0.7 eV under the highest, and with nitrogen can put it further. Its conduction edge passes over up to as many empty levels that are spread over fewer than ten atoms.", "run_times": ["r²SCAN and HSE06 on the channel's crystal in our DFT code (8 atoms): 40 s on 16 vCPUs (AMD EPYC).", "melt, quench and vibrations of the glass with PET-MAD, 6 runs (130 atoms): 3,027 to 3,882 s each on 4 vCPUs (AMD EPYC).", "r²SCAN relaxation of the glass in our DFT code, 6 runs (130 atoms): 197 to 810 s each on 16 vCPUs (AMD EPYC, Intel Xeon).", "levels of the glass in our DFT code, once with HSE06 and twice with dielectric-dependent PBE0, 6 runs (130 atoms): 247 to 446 s each on 16 vCPUs (AMD EPYC).", "melt and quench of the insulator on the channel with PET-MAD, 10 runs (247 atoms): 593 to 1,406 s each on 16 vCPUs (AMD EPYC, Intel Xeon).", "r²SCAN relaxation of the stack in our DFT code, 10 runs (247 atoms): 156 to 352 s each on 16 vCPUs (AMD EPYC, Intel Xeon)."]}